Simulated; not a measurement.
{"formula": "La3CrWO6S3", "space_group": "P6_3/m", "property": "magnetic ordering temperature, exchange couplings and magnons", "method": {"name": "r²SCAN fit to collinear orders' energies, with a classical Monte Carlo", "program": "The DFT code and UppASD 6.0.2", "known_error": "On insulators in our tests, it came within a quarter of the measured ordering temperature for 8 of 17, and was mostly too high."}, "notes": ["These values belong to the calculated collinear order, which may well not be the real one, and another order would have others.", "The couplings are from the energies of collinear orders, with the relaxed crystal held. 10 runs were made, in cells of up to 56 atoms. The k-meshes have 12 to 36 points.", "The Curie–Weiss temperature is much rougher than an ordering temperature, and can have the wrong sign where couplings compete.", "A coupling's neighbours are the number of such pairs that an atom of its first site has, on average.", "With the same couplings, quantum spins S would have mean-field and Curie–Weiss temperatures (S + 1)/S times as large as these classical ones.", "For Cr, Mn, Fe and Ni, r²SCAN's couplings are about 1.2 to 2.2 times too strong (judging by Alaei et al., arXiv:2504.15764). Classical spins order too low, which partly hides that in the temperature.", "The values leave out spin–orbit coupling.", "The remaining notes are on the crystal's structure and ground state.", "r²SCAN can choose the wrong magnetic order, or give one to a crystal that really has none."], "caution": "Some of these results are doubtful; see the notes after them.", "structure": {"cell": {"a": 9.455, "c": 5.553}, "sites": [["La", "6h", 0.4081, 0.0889, 0.25], ["Cr", "2b", 0, 0, 0], ["W", "2c", "1/3", "2/3", 0.25], ["O", "12i", 0.1631, 0.5284, 0.0265], ["S", "6h", 0.0442, 0.8199, 0.25]], "relaxed_in": "r²SCAN", "starting_structure": "a calculated one from the Materials Project"}, "values": {"neel_temperature_K": null, "mean_field_temperature_K": 552, "curie_weiss_temperature_K": -640, "model_keeps_the_order": true, "magnon_bandwidth_meV": 87, "fastest_magnon_speed_km_per_s": 36, "mean_spins_with_what_they_induce_μB": {"Cr": 3.0}, "chief_couplings": [{"pair": "Cr–Cr", "distance_Å": 2.78, "neighbours": 2, "spins": "opposed", "J_meV": -77.0}, {"pair": "Cr–Cr", "distance_Å": 5.55, "neighbours": 2, "spins": "parallel", "J_meV": -5.7}]}, "ground_state": {"method": "r²SCAN", "program": "dft", "energy_above_hull_meV_per_atom": 0, "magnetic_order": "antiferromagnetic"}, "notes_on_the_results": {"notes": ["They are fitted to E = −Σ J e·e over pairs of unit vectors, so a positive J favours parallel spins. There are 3 couplings, out to 9.5 Å, which take in those of longer bonds. Of the couplings, 1 is too small to tell from none, and taken as none. The fit misses the energies by 0.69 meV per spin, where those energies span 150 meV per spin.", "All of one atom's couplings add up to: Cr +143 meV. In such a sum each counts as positive where it favours this order. In the model, parallel spins lie 154 meV per spin above this order, with the structure held.", "In the model this order is stable against every small turn, so no spiral, canting or other order lies lower.", "In a classical Monte Carlo (UppASD) it orders at 17 K, against 552 K in mean field. Its couplings of over a twentieth of the strongest join the spins only into chains. The Monte Carlo's figure then rests on what little holds the order together, and on the shape of the sample that was simulated, so it isn't given as a value. Whether and where the real crystal orders would also depend on quantum fluctuations and on the anisotropy, which is left out.", "The magnons are from linear spin-wave theory without anisotropy. The long waves' speed in the slowest direction couldn't be settled.", "The remaining notes are on the crystal's structure and ground state.", "Without a U, the gap in r²SCAN of a compound with moments on an open d shell can be several times too narrow."]}, "run_times": {"this_property": ["r²SCAN single point, 9 runs (spin-polarised): from 14 s (28 atoms, 36 k-points) to 35 s (56 atoms, 18 k-points) on 16 vCPUs (AMD EPYC), summing to 3.5 min.", "r²SCAN single point (28 atoms, 36 k-points, spin-polarised): 33 s on 4 vCPUs (AMD EPYC).", "UppASD, classical Heisenberg Monte Carlo temperature scan with the model's ground state and spin waves (2 spins and 4 couplings per cell, supercells of some thousands of spins): 33 s on 16 vCPUs (AMD EPYC).", "Together these used 67 vCPU-minutes."]}}